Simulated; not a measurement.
{"formula": "C15H9NO3", "space_group": "P2_1", "property": "Bader charges", "method": {"name": "r²SCAN+rVV10, with Bader's analysis of an all-electron density by linearised augmented plane waves (LAPW), on the structure that was relaxed by PAW", "program": "dft", "known_error": "We give no figure for the error by LAPW, which is used since the crystal has a C–C bond under 1.3 Å. How the electrons of a short C–C bond, triple or double, are divided between its two carbons is sensitive to the method and the basis, so those carbons' own charges are less sure than an element's mean."}, "notes": ["Sites are numbered by element in the order of the structure's list, and are given only where an element's atoms differ by 0.05 e or more.", "A Bader charge is not an oxidation state: in a salt it's usually smaller, and in an alloy it also counts how the atoms share the space.", "Our own script averages the atoms' charges, and gives any maximum of the density on a bond between two like atoms of a non-metal or metalloid to those atoms."], "caution": "The crystal's structure or ground state is in some doubt; see the notes after the results.", "structure": {"cell": {"a": 7.385, "b": 7.084, "c": 10.882, "beta": 98.04}, "sites": [["C", "2a", 0.0692, 0, 0.2563], ["C", "2a", 0.1021, 0.1229, 0.3563], ["C", "2a", 0.1092, 0.0446, 0.1387], ["C", "2a", 0.1771, 0.2977, 0.3376], ["C", "2a", 0.1855, 0.2192, 0.1216], ["C", "2a", 0.2196, 0.3463, 0.2205], ["C", "2a", 0.2997, 0.5358, 0.2034], ["C", "2a", 0.3015, 0.8338, 0.7958], ["C", "2a", 0.2992, 0.8659, 0.67], ["C", "2a", 0.3287, 0.5835, 0.0797], ["C", "2a", 0.3435, 0.6188, 0.9723], ["C", "2a", 0.3525, 0.6559, 0.846], ["C", "2a", 0.3498, 0.7232, 0.5936], ["C", "2a", 0.406, 0.5128, 0.7691], ["C", "2a", 0.4051, 0.548, 0.6438], ["H", "2a", 0.0653, 0.083, 0.4453], ["H", "2a", 0.081, 0.9441, 0.0636], ["H", "2a", 0.2011, 0.399, 0.4127], ["H", "2a", 0.2187, 0.2577, 0.0311], ["H", "2a", 0.2602, 0.944, 0.8548], ["H", "2a", 0.2564, 1.0028, 0.6322], ["H", "2a", 0.3447, 0.7463, 0.4948], ["H", "2a", 0.4483, 0.3764, 0.808], ["H", "2a", 0.4475, 0.4373, 0.5853], ["O", "2a", 0.0313, 0.2712, 0.6187], ["O", "2a", 0.0678, 0.2217, 0.8169], ["O", "2a", 0.3361, 0.6469, 0.2898], ["N", "2a", 0.0154, 0.3181, 0.7249]], "relaxed_in": "r²SCAN+rVV10", "starting_structure": "a measured one from the Crystallography Open Database"}, "values": {"mean_charges_e": {"C": 0.07, "H": 0.07, "O": -0.72, "N": 0.4}, "charges_of_unlike_sites_e": {"C1": 0.25, "C2": 0.04, "C3": 0.03, "C4": 0.02, "C5": 0.0, "C6": -0.01, "C7": 1.12, "C8": -0.01, "C9": 0.0, "C10": 0.02, "C11": -0.37, "C12": 0.07, "C13": -0.02, "C14": -0.01, "C15": -0.01, "H1": 0.11, "H2": 0.08, "H3": 0.08, "H4": 0.08, "H5": 0.06, "H6": 0.06, "H7": 0.07, "H8": 0.07, "H9": 0.04, "O1": -0.5, "O2": -0.51, "O3": -1.16}, "mean_basin_volumes_Å3": {"C": 10.9, "H": 6.5, "O": 16.6, "N": 6.6}}, "ground_state": {"method": "r²SCAN+rVV10", "program": "dft", "energy_above_hull_meV_per_atom": 409, "magnetic_order": "none"}, "notes_on_the_results": {"notes": ["The remaining notes are on the crystal's structure and ground state.", "Its volume ends 5% smaller than in the measured structure from which it began. The calculation leaves out thermal and zero-point expansion.", "In our tests on crystals of molecules, so narrow a gap in r²SCAN+rVV10 was typically 25 to 40% narrower than HSE06's, which may itself be too narrow."]}, "run_times": {"this_property": ["r²SCAN+rVV10 all-electron LAPW single point with Bader charges (56 atoms, 72 k-points): 15 min on 16 vCPUs (Intel Xeon)."]}}